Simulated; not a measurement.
{"formula": "CuSb2F12", "space_group": "P-1", "property": "dielectric response", "method": {"name": "r²SCAN+rVV10 finite displacements for the vibrations and the Born charges, by forces and Berry phases, and HSE06 perturbation theory for the electronic permittivity, at 0 K, in its magnetic order", "program": "dft", "known_error": "In our tests of this method on magnetic insulators in which HSE06 gave a value, most of them with a U, the electronic permittivity was typically 5% from the measured one (12 crystals, whose mean errors reached 10%), and the static one typically 7% (15, many measured at room temperature, whose mean errors reached 21%), but no tested crystal was made of layers or chains."}, "notes": ["Perturbation theory here doesn't take r²SCAN with spin, so the electronic permittivity is HSE06's, on the same structure.", "The indices and the reflectance, at normal incidence, hold well below the gap and above the vibrations, and the polarisability is by Clausius and Mossotti's relation. A single permittivity is a mean over directions, and the single index and the reflectance follow from the mean electronic permittivity. The principal indices are listed lowest first, and the birefringence is their spread.", "Tensors have x along a and y in the plane of a and b, and a Born tensor is that of the atom at its site's listed position, with a row for each direction of the field. An element's sites are numbered in the structure's order.", "The listed frequencies are harmonic, at Γ and transverse, with each degenerate set given once. Stability away from Γ wasn't calculated.", "The values leave out spin–orbit coupling.", "The remaining notes are on the crystal's structure and ground state.", "Without a U, the gap in r²SCAN+rVV10 of a compound with moments on an open d shell can be several times too narrow.", "r²SCAN+rVV10 can choose the wrong magnetic order, or give one to a crystal that really has none."], "caution": "Some of these results are doubtful; see the notes after them.", "values": {"static_permittivity": 4.63, "electronic_permittivity": 2.2, "ionic_permittivity": 2.43, "refractive_index": 1.48, "principal_refractive_indices": [1.472, 1.486, 1.492], "birefringence": 0.02, "reflectance_below_the_gap": 0.038, "electronic_polarisability_Å3_per_formula_unit": 13.0, "static_permittivity_tensor": [[4.46, 0.19, -0.01], [0.19, 4.73, -0.04], [-0.01, -0.04, 4.7]], "electronic_permittivity_tensor": [[2.2, 0.01, -0.02], [0.01, 2.22, 0.01], [-0.02, 0.01, 2.18]], "born_charges_e": [{"site": "Cu", "mean": 2.27, "tensor": [[2.24, 0.18, 0.08], [0.05, 2.57, 0.05], [-0.32, 0.01, 2.0]]}, {"site": "Sb", "mean": 4.27, "tensor": [[4.2, 0.06, -0.31], [0.19, 4.23, 0.04], [0.14, 0.08, 4.38]]}, {"site": "F1", "mean": -0.78, "tensor": [[-0.91, 0.16, 0.04], [0.18, -0.79, -0.03], [-0.03, 0, -0.65]]}, {"site": "F2", "mean": -1.02, "tensor": [[-1.07, -0.42, 0.49], [-0.41, -0.91, 0.42], [0.39, 0.34, -1.07]]}, {"site": "F3", "mean": -0.8, "tensor": [[-0.74, -0.16, -0.07], [-0.16, -0.84, -0.12], [-0.14, -0.18, -0.82]]}, {"site": "F4", "mean": -1.03, "tensor": [[-0.67, -0.06, -0.07], [-0.1, -1.43, -0.64], [-0.09, -0.56, -0.98]]}, {"site": "F5", "mean": -0.8, "tensor": [[-0.71, -0.05, 0.17], [-0.07, -0.69, 0.1], [0.18, 0.12, -1.02]]}, {"site": "F6", "mean": -0.98, "tensor": [[-1.23, 0.38, -0.29], [0.33, -0.86, 0.2], [-0.3, 0.19, -0.84]]}], "infrared_active_frequencies_cm-1": [98, 109, 127, 153, 168, 181, 201, 216, 232, 249, 257, 267, 281, 359, 369, 501, 536, 598, 677, 681, 691], "permittivity_that_each_adds": [0.08, 0.04, 0.01, 0.28, 0.13, 0.13, 0.19, 0.13, 0.35, 0.3, 0.12, 0.06, 0.02, 0.07, 0.06, 0.14, 0.09, 0.08, 0.06, 0.06, 0.05], "other_optical_frequencies_cm-1": [62, 79, 97, 118, 131, 164, 179, 199, 211, 247, 272, 282, 294, 314, 343, 418, 512, 628, 676, 681, 706], "highest_polar_longitudinal_frequency_cm-1": 725}, "structure": {"cell": {"a": 4.925, "b": 5.277, "c": 8.494, "alpha": 75.34, "beta": 88.61, "gamma": 63.9}, "sites": [["Cu", "1a", 0, 0, 0], ["Sb", "2i", 0.2257, 0.5126, 0.7313], ["F", "2i", 0.1914, 0.2591, 0.2783], ["F", "2i", 0.1915, 0.2524, 0.9382], ["F", "2i", 0.1945, 0.2552, 0.6271], ["F", "2i", 0.2644, 0.7372, 0.8751], ["F", "2i", 0.2952, 0.7491, 0.5501], ["F", "2i", 0.3502, 0.7251, 0.2062]], "relaxed_in": "r²SCAN+rVV10", "starting_structure": "a guess, made by putting other elements into another crystal's structure, and relaxing or resizing it with learned potentials"}, "ground_state": {"method": "r²SCAN+rVV10", "program": "dft", "energy_above_hull_meV_per_atom": 0, "magnetic_order": "antiferromagnetic"}, "notes_on_the_results": {"notes": ["Light that passes straight through the layers has indices of 1.481 and 1.492, which differ by 0.012.", "For a field straight across the layers the static permittivity is 4.70. Of the 2.43 that the ions add to the mean permittivity, 0.35 comes from the vibration at 232 cm⁻¹ (kinetic energy 77% F and 20% Sb), 0.30 from that at 249 cm⁻¹ (69% F and 27% Sb) and 0.28 from that at 153 cm⁻¹ (58% Cu and 39% F). The polar vibrations' mean frequency, weighted by what each adds and taken over inverse squares, is 220 cm⁻¹. That leaves out those under 109 cm⁻¹, which together add only 0.08.", "The lowest optical vibration's kinetic energy is 53% F and 47% Sb, and the highest one's 83% F and 17% Sb.", "Where the gap without exact exchange is narrow or closed, as it is here, HSE06's electronic permittivity can be far off.", "The structure's symmetry forbids piezoelectricity.", "For comparison, the crystal was relaxed again and calculated wholly in PBEsol, with a U of 7 eV on Cu, without dispersion forces. Its volume there is 14.6% larger. Its gap on the k-mesh is then 2.95 eV. That gives a mean electronic permittivity of 2.23 and a static one of 4.38, with the lowest vibration at 53 cm⁻¹. That relaxation, and any run in PBEsol with phonons or Berry phases, count in this record's times, but not in its values."]}, "run_times": {"this_property": ["r²SCAN+rVV10 finite-difference Γ-point phonons with their ground state (30 atoms, 72 k-points, spin-polarised): 23 min on 16 vCPUs (AMD EPYC).", "r²SCAN+rVV10 single point with Berry-phase polarisation, 46 runs (30 atoms, 175 k-points, spin-polarised): 40 s to 2.2 min each on 16 vCPUs (AMD EPYC), summing to 82 min.", "HSE06 single point (30 atoms, 24 k-points, spin-polarised): 68 s on 16 vCPUs (AMD EPYC).", "HSE06 DFPT permittivity and Born charges with their ground state (30 atoms, 24 k-points, further k-points of its own for the field's response, spin-polarised): 11 min on 32 vCPUs (AMD EPYC).", "PBEsol+U single point, 2 runs (30 atoms, 24 k-points, spin-polarised): 9 to 11 s each on 16 vCPUs (AMD EPYC).", "PBEsol+U search for the lowest filling of the orbitals (30 atoms, 8 k-points, spin-polarised, light settings): 86 s on 4 vCPUs (AMD EPYC).", "PBEsol+U relaxation, 3 runs (30 atoms, spin-polarised): from 17 s (24 k-points, 2 steps) to 41 s (108 k-points, 2 steps) on 16 vCPUs (AMD EPYC), summing to 90 s.", "PBEsol+U single point with band energies, 2 runs (30 atoms, 108 k-points, spin-polarised): 39 s (bands at 14 k-points) and 54 s (bands at 68 k-points) on 16 vCPUs (AMD EPYC).", "PBEsol+U DFPT Γ-point phonons, permittivity and Born charges with their ground state (30 atoms, 40 k-points, further k-points of its own for the field's response, spin-polarised): 6.7 min on 16 vCPUs (AMD EPYC).", "Together these used 37 vCPU-hours."]}}